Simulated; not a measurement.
{"formula": "Ag6AuSb", "space_group": "P-1", "property": "Mössbauer parameters", "of": {"nucleus": "197Au"}, "method": {"name": "r²SCAN", "program": "dft", "known_error": "Those of linear gold(I) were 11 to 38% too small, and those of square-planar gold(III) up to 1.9 mm/s off, most of all where the measured one is near zero."}, "notes": ["Spin–orbit coupling is left out, which can move the gradients at and beside Au and Sb. In our tests it moved some heavy elements' by next to nothing, and Bi's in Bi₂Se₃ by over half.", "The remaining notes are on the crystal's structure and ground state.", "The crystal's structure is within 0.1 Å of space group R-3."], "caution": "The crystal's structure or ground state is in some doubt; see the notes after the results.", "structure": {"cell": {"a": 5.337, "b": 5.346, "c": 5.353, "alpha": 94.46, "beta": 94.7, "gamma": 94.89}, "sites": [["Ag", "2i", 0.0336, 0.4575, 0.7523], ["Ag", "2i", 0.2478, 0.9647, 0.5445], ["Ag", "2i", 0.4574, 0.7519, 0.0342], ["Au", "1a", 0, 0, 0], ["Sb", "1h", 0.5, 0.5, 0.5]], "relaxed_in": "r²SCAN", "starting_structure": "a calculated one from the Alexandria database"}, "values": {"sites": {"Au": {"isomer_shift_mm_per_s": null, "quadrupole_splitting_mm_per_s": 1.53, "Vzz_1e21_V_per_m2": 14.4, "asymmetry": 0.04, "Vzz_axis": "at 76° to its shortest bond (to Ag)"}}}, "ground_state": {"method": "r²SCAN", "program": "dft", "energy_above_hull_meV_per_atom": 95, "magnetic_order": "none"}, "notes_on_the_results": {"notes": ["The parameters are for atoms at rest. Velocities are for the γ ray of 77.3 keV. The splitting has the sign of eQVzz, for the ground level's tabulated quadrupole moment Q of +547 mb (Stone, IAEA, INDC(NDS)-0833, 2021).", "At Au the isomer shift comes out as +1.68 mm/s.", "By Löwdin's projections in the DFT code, Au's d orbitals hold 9.82 electrons, and dxy + dx²−y² − (dxz + dyz)/2 − dz² is −0.03, with z along the axis of Vzz. These counts move charge from anions to cations, so they compare only between sites with like neighbours, and to about 0.03 electron. A positive imbalance makes Vzz more positive, but uneven p orbitals, which aren't counted, often outweigh it.", "The isomer shift is against a source in Pt, from the density at the nucleus by a straight line that is fitted to the measured shifts of 12 sites. It misses those by nearly a fifth of their range, so the shift isn't given as a value.", "The remaining notes are on the crystal's structure and ground state.", "Another structure of this formula, one from Alexandria in space group P4/mmm, lies 50 meV per atom below the crystal."]}, "run_times": {"this_property": ["r²SCAN single point with electric field gradients (8 atoms, 2,880 k-points): 2.9 min on 16 vCPUs (Intel Xeon).", "r²SCAN single point with electric field gradients on a coarser k-mesh as a check (8 atoms, 1,344 k-points): 35 s on 16 vCPUs (Intel Xeon).", "r²SCAN single point (8 atoms, 600 k-points): 33 s on 16 vCPUs (Intel Xeon).", "Together these used 64 vCPU-minutes."]}}